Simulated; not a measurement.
{"formula": "LiBiSe2", "space_group": "R-3m", "property": "orbital make-up of the electronic states", "method": {"name": "r²SCAN, with Löwdin's projections of the states", "program": "our DFT code", "known_error": "In our tests on 61 crystals, our DFT code and VASP agreed within 0.05 eV on a centre and 1 point on a share nine times in ten, but another choice of orbitals often changes a share by 10 to 60% of itself, and typically moves a centre by 0.1 eV, or by 0.3 for an early metal's d and 0.7 for a metal's p."}, "notes": ["Our DFT code projects the states on free atoms' orbitals, made orthogonal by Löwdin's method, and our own script averages over energy, so counts and shares are approximate.", "A shell's centre is the mean energy of the middle 80% of its filled states, over all its element's atoms, and its marks are the means around their 10% and 90% points. Its count includes its share of the bonds, so a formally empty shell has one too.", "Energies are from the valence-band top, and states are counted down to −17 eV. A shell may have gaps between its marks, so its centre is a mean and needn't be a level. Weight in a distant band can pull a mark far out, and the centre too.", "The shares of the highest filled and the lowest empty state are means over any states that are degenerate with them. Those within 0.3 eV can differ, since a flatter band nearby can outweigh that state.", "The rest of the states lies in shells that aren't named, such as most elements' outer s, or in no orbital, as between the atoms. Most metals' empty p shells aren't projected on, so their neighbours' counts and shares take in part of that weight.", "These states are calculated without spin–orbit coupling, which would split Bi 6p and Se 4p, and could mix or swap the make-up of the band edges.", "The remaining notes are on the crystal's structure and ground state.", "Without spin–orbit coupling, the gap in r²SCAN of a compound of Pb, Bi or Po can be far wider than the real one, as it is in PbTe and Bi₂Te₃.", "With spin–orbit coupling a gap in r²SCAN is usually too narrow, so it needn't be nearer the real one than the gap without."], "caution": "The crystal's structure or ground state is in some doubt; see the notes after the results.", "structure": {"cell": {"a": 4.119, "c": 19.864}, "sites": [["Li", "3a", 0, 0, 0], ["Bi", "3b", 0, 0, 0.5], ["Se", "6c", 0, 0, 0.2542]], "relaxed_in": "r²SCAN", "starting_structure": "a calculated one from the Alexandria database"}, "values": {"filled_shells": {"Bi 6s": {"electrons_per_atom": 2.0, "centre_eV": -10.17, "lower_mark_eV": -13.5, "upper_mark_eV": -3.4}, "Bi 6p": {"electrons_per_atom": 2.3, "centre_eV": null, "lower_mark_eV": null, "upper_mark_eV": -2.0}, "Se 4p": {"electrons_per_atom": 4.8, "centre_eV": -2.14, "lower_mark_eV": -4.3, "upper_mark_eV": -0.7}}, "shares_within_0.3_eV_of_the_valence_band_top_percent": {"Se 4p": 85, "Bi 6s": 12, "Bi 6p": 1, "the rest": 2}, "shares_within_0.3_eV_of_the_conduction_band_bottom_percent": {"Bi 6p": 62, "Se 4p": 12, "the rest": 25}, "shares_of_the_highest_filled_state_percent": {"Se 4p": 82, "Bi 6s": 14, "the rest": 4}, "shares_of_the_lowest_empty_state_percent": {"Bi 6p": 66, "Se 4p": 3, "the rest": 31}}, "ground_state": {"method": "r²SCAN", "program": "our DFT code", "energy_above_hull_meV_per_atom": 0, "magnetic_order": "none"}, "notes_on_the_results": {"notes": ["Part of Bi 6p lies far down, among the s bands, which pull its lower mark down to −10.8 eV, and can pull its centre too, which comes out at −3.97 eV, so neither is given as a value.", "The remaining notes are on the crystal's structure and ground state.", "Learned potentials relaxed some other structures of this formula and put them higher, and DFT didn't calculate them, so one may still be lower."]}, "run_times": {"this_property": ["Our DFT code, r²SCAN single point with density of states (4 atoms, 7×7×7 k-mesh, 16×16×16 k-mesh for the density of states): 34 s on 4 vCPUs (Intel Xeon)."]}}